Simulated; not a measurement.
{"formula": "LiBrO4·3H2O", "space_group": "P6_3mc", "property": "large polarons", "method": {"name": "r²SCAN+rVV10, by Fröhlich's model and Feynman's solution of it, from the band masses, the Born charges and the vibrations at Γ, with the response to a field in r²SCAN", "program": "dft", "known_error": "In our tests on six simple semiconductors and halides, the electrons' coupling lay within 20% of the value that follows from measurements in five (listed by Devreese, arXiv:cond-mat/0004497) and was half of it in CuCl (whose measured phonon we took from memory), and holes, edges of d or f bands and compounds of Pb, Bi or Po weren't tested."}, "notes": ["Spin–orbit coupling is left out. Where an edge is made of the levels of Br, other than s levels, it can change that carrier's mass severalfold, and the other values change with the mass.", "Masses are in electron masses, at the polar phonons' energy from each band edge, and α is the Fröhlich coupling. The model leaves out short-range forces, which can trap a carrier whatever its α.", "The remaining notes are on the crystal's structure and ground state.", "The gap in r²SCAN+rVV10 is typically 20 to 30% too narrow, by our tests."], "values": {"electron_frohlich_coupling": 3.22, "electron_polaron_binding_meV": 220, "electron_polaron_mass_m_e": 1.8, "hole_frohlich_coupling": 9.98, "hole_polaron_binding_meV": null, "hole_polaron_mass_m_e": null, "mean_longitudinal_polar_phonon_meV": 65}, "structure": {"cell": {"a": 7.719, "c": 5.309}, "sites": [["Li", "2a", 0, 0, 0], ["H", "12d", 0.0652, 0.3301, 0.2463], ["Br", "2b", "1/3", "2/3", 0.7861], ["O", "2b", "1/3", "2/3", 0.0908], ["O", "6c", 0.1209, 0.8791, 0.2498], ["O", "6c", 0.4475, 0.5525, 0.6802]], "relaxed_in": "r²SCAN+rVV10", "starting_structure": "a measured one from the Crystallography Open Database"}, "ground_state": {"method": "r²SCAN+rVV10", "program": "dft", "energy_above_hull_meV_per_atom": 93, "magnetic_order": "none"}, "notes_on_the_results": {"notes": ["ε∞ is 2.46 and ε₀ is 5.40, and 1/ε∞ − 1/ε₀, as a mean over directions, is 0.222. The longitudinal polar modes that screen most lie between 27 and 113 meV. One mean stands for them only roughly.", "Electrons, at Γ: the conductivity mass is 0.90, and α uses ⟨√m⟩² = 0.90. Summed over the polar modes, α is 3.22, and with a mean phonon of 65 meV the length √(ħ/2mω) is 8.1 Å. The polaron is bound by 220 meV, and its mass is 1.8.", "Holes, at K: the conductivity mass is 3.7, and α uses ⟨√m⟩² = 8.4. Summed over the polar modes, α is 9.98, and with a mean phonon of 63 meV the length √(ħ/2mω) is 2.7 Å. The polaron is bound by 845 meV, and its mass is 4100. With the band's anisotropy, the coupling is taken to add to the polaron's mass as α = 16.10 would in a round band. By direction and band, the masses run from about 1.6 to 56 or more, so one mass stands for them only roughly. The polaron's binding and mass count as no value, since so strongly coupled a carrier may well trap itself and hop, which a large polaron's model doesn't describe. At Γ the valence bands are within 0.03 eV of this edge, which a parabola with that conductivity mass wouldn't be, so the holes' values are rough.", "The remaining notes are on the crystal's structure and ground state.", "Its volume ends 7% smaller than in the measured structure from which it began. The calculation leaves out thermal and zero-point expansion."]}, "run_times": {"this_property": ["r²SCAN+rVV10 finite-difference Γ-point phonons with their ground state (30 atoms, 45 k-points): 81 s on 16 vCPUs (AMD EPYC).", "r²SCAN DFPT permittivity and Born charges with their ground state (30 atoms, 45 k-points, further k-points of its own for the field's response): 15 s on 16 vCPUs (AMD EPYC).", "r²SCAN+rVV10 single point with band energies, 2 runs (30 atoms, 45 k-points): 11 s (bands at 42 k-points) and 12 s (bands at 57 k-points) on 16 vCPUs (AMD EPYC).", "r²SCAN+rVV10 single point with band energies (30 atoms, 45 k-points, bands at 1 k-point): 12 s on 4 vCPUs (AMD EPYC).", "Together these used 33 vCPU-minutes."]}}